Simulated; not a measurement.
{"formula": "TiV2Ga2", "space_group": "P4/mbm", "property": "electric field gradients and quadrupole couplings", "method": {"name": "r²SCAN", "program": "dft", "known_error": "In our tests on 74 crystals, none a known magnet or with a U, 83 quadrupole couplings lay typically 10% from the measured ones, but small ones can be far off, and in four salts with nearly degenerate d orbitals Fe's Mössbauer splittings were mostly 1.6 to 3 times too large."}, "notes": ["The gradients are for atoms at rest. Vzz is the tensor's principal value of largest size. A coupling is the size of eQVzz/h, for the isotope's tabulated quadrupole moment Q (Stone, IAEA, INDC(NDS)-0833, 2021).", "The remaining notes are on the crystal's structure and ground state.", "r²SCAN can give a metal moments that are too large, or that the real one lacks, and can choose the wrong order."], "caution": "Some of these results are doubtful; see the notes after them.", "structure": {"cell": {"a": 6.797, "c": 3.268}, "sites": [["Ti", "2a", 0, 0, 0], ["V", "4h", 0.1733, 0.6733, 0.5], ["Ga", "4g", 0.372, 0.872, 0]], "relaxed_in": "r²SCAN", "starting_structure": "a calculated one from the Alexandria database"}, "values": {"sites": {"Ti": {"Vzz_1e21_V_per_m2": 0.7, "asymmetry": 0.0, "isotope": "49Ti", "quadrupole_coupling_size_MHz": 4.18, "highest_NQR_line_MHz": 0.896}, "V": {"Vzz_1e21_V_per_m2": -1.82, "asymmetry": 0.32, "isotope": "51V", "quadrupole_coupling_size_MHz": 2.29, "highest_NQR_line_MHz": 0.486}, "Ga": {"Vzz_1e21_V_per_m2": 3.85, "asymmetry": 0.87, "Vzz_axis": "along c", "isotope": "69Ga", "quadrupole_coupling_size_MHz": 15.9, "highest_NQR_line_MHz": 8.91}}}, "ground_state": {"method": "r²SCAN", "program": "dft", "energy_above_hull_meV_per_atom": 99, "magnetic_order": "antiferromagnetic"}, "notes_on_the_results": {"notes": ["By Löwdin's projections, Ga's p orbital along the axis of Vzz holds 0.85 electrons, and the two across it 0.92 each on average. These counts move charge from anions to cations, so they compare only between sites with like neighbours, and to about 0.03 electron. In our tests an imbalance of under 0.2 electron followed the gradient poorly.", "At Ti and V, a coarser mesh of k-points may change the gradient by up to a quarter, or by 0.04 × 10²¹ V/m² where it is small.", "The gradients are those of the magnetic state, whose order, uneven filling of the orbitals or slight distortion can give a site a gradient or an asymmetry that the structure's symmetry forbids. Where it makes a site's atoms differ, the largest is given. Vzz runs from +0.03 to +0.70 at Ti. An NQR line leaves out the hyperfine field of that order, which would split it.", "Where the asymmetry is near 1, Vzz's sign and axis say little.", "The remaining notes are on the crystal's structure and ground state.", "In its magnetic order, a distortion shifts atoms by up to 0.02 Å, which is averaged out in the structure that is given."]}, "run_times": {"this_property": ["r²SCAN single point with electric field gradients, 2 runs (20 atoms, spin-polarised): 46 s (288 k-points) and 64 s (600 k-points) on 16 vCPUs (Intel Xeon).", "r²SCAN single point (20 atoms, 288 k-points, spin-polarised): 54 s on 16 vCPUs (Intel Xeon).", "Together these used 44 vCPU-minutes."]}}